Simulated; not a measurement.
{"formula": "Hg7InS6Cl5", "space_group": "P-1", "property": "relaxed structure and ground state", "method": {"name": "r²SCAN+rVV10", "program": "dft", "spin_orbit_shift_from": {"band gap": "r²SCAN+rVV10+SOC", "formation energy": "r²SCAN+rVV10+SOC"}, "in_general": "The crystal is relaxed with density functional theory in a plane-wave PAW code, using r²SCAN+rVV10, with spin. That is r²SCAN, a meta-GGA functional, with the nonlocal rVV10 term for dispersion forces. DFT starts from a learned potential's guess (PET-MAD or PET-OMat) where that lies near the starting structure, and from the starting structure too where the guess goes far. A few collinear magnetic orders are tried wherever a moment survives, and the relaxation keeps the starting symmetry unless such an order lowers it. All this is at 0 K, for perfectly ordered crystals, without zero-point energy, spin–orbit coupling or a Hubbard U."}, "values": {"volume_Å3_per_atom": 25.11, "density_g_per_cm3": 6.57, "formation_energy_eV_per_atom": -0.619, "cohesive_energy_eV_per_atom": 2.35, "band_gap_eV": 1.86, "least_direct_gap_eV": 1.89, "formation_energy_with_spin_orbit_eV_per_atom": -0.622, "band_gap_with_spin_orbit_eV": 1.87, "magnetic_order": "none"}, "structure": {"cell": {"a": 7.41, "b": 10.382, "c": 13.747, "alpha": 108.74, "beta": 104.99, "gamma": 93.9}, "sites": [["Hg", "1a", 0, 0, 0], ["Hg", "1h", 0.5, 0.5, 0.5], ["Hg", "2i", 0.0277, 0.3893, 0.663], ["Hg", "2i", 0.2147, 0.368, 0.9444], ["Hg", "2i", 0.2887, 0.1239, 0.5617], ["Hg", "2i", 0.3125, 0.7139, 0.9404], ["Hg", "2i", 0.3703, 0.9571, 0.23], ["Hg", "2i", 0.3762, 0.4589, 0.2306], ["In", "2i", 0.1185, 0.8624, 0.6763], ["S", "2i", 0.0432, 0.4995, 0.8512], ["S", "2i", 0.1292, 0.2899, 0.5064], ["S", "2i", 0.1307, 0.8324, 0.0657], ["S", "2i", 0.3609, 0.6249, 0.3924], ["S", "2i", 0.3672, 0.2696, 0.0732], ["S", "2i", 0.396, 0.9311, 0.6015], ["Cl", "2i", 0.0261, 0.9215, 0.3282], ["Cl", "2i", 0.1372, 0.2059, 0.2489], ["Cl", "2i", 0.2611, 0.6454, 0.6687], ["Cl", "2i", 0.3226, 0.9748, 0.8674], ["Cl", "2i", 0.4829, 0.3191, 0.8301]], "relaxed_in": "r²SCAN+rVV10", "starting_structure": "a measured one from the Crystallography Open Database", "before_relaxation": {"space_group": "P-1", "cell": {"a": 7.374, "b": 10.452, "c": 13.752, "alpha": 109.41, "beta": 105.26, "gamma": 93.75}, "sites": [["Hg", "1a", 0, 0, 0], ["Hg", "1h", 0.5, 0.5, 0.5], ["Hg", "2i", 0.0148, 0.3855, 0.6596], ["Hg", "2i", 0.2109, 0.3607, 0.9411], ["Hg", "2i", 0.2867, 0.1203, 0.5649], ["Hg", "2i", 0.3077, 0.7033, 0.9374], ["Hg", "2i", 0.3717, 0.9579, 0.2282], ["Hg", "2i", 0.3756, 0.4559, 0.2281], ["In", "2i", 0.1152, 0.8596, 0.675], ["S", "2i", 0.0421, 0.4943, 0.851], ["S", "2i", 0.1317, 0.2855, 0.5098], ["S", "2i", 0.1322, 0.8337, 0.0635], ["S", "2i", 0.3645, 0.6214, 0.3912], ["S", "2i", 0.3704, 0.2683, 0.071], ["S", "2i", 0.3945, 0.9292, 0.6024], ["Cl", "2i", 0.0248, 0.9227, 0.3256], ["Cl", "2i", 0.1414, 0.2077, 0.2518], ["Cl", "2i", 0.2512, 0.6418, 0.6649], ["Cl", "2i", 0.3202, 0.9719, 0.8652], ["Cl", "2i", 0.4873, 0.3219, 0.8307]]}}, "measured": ["Measured at an unlisted temperature: a = 7.374 Å, b = 10.452 Å, c = 13.752 Å, α = 109.41°, β = 105.26° and γ = 93.75° (Liu et al., Inorganic Chemistry, 2012; COD 4328966). The relaxed volume is 0.4% larger. In the measured cell, the relaxed fractional coordinates put every atom within 0.11 Å of its measured place."], "notes_on_the_results": {"notes": ["Relaxed Hg₇InS₆Cl₅: space group P-1, 38 atoms in the primitive cell, 25.11 Å³ per atom, 6.57 g/cm³", "Neighbours: Hg1 and Hg2 have 2 S at 2.36 Å (180° apart) [2 more S at 3.43 to 3.46 Å]. Hg3 has 3 S (1 at 2.40, 1 at 2.44 and 1 at 2.76 Å, the nearest two 160° apart) and 1 Cl at 3.04 Å [HgS₃Cl, with angles of 81 to 160°; 1 more Cl at 3.27 Å]. Hg4 has 3 S (1 at 2.37, 1 at 2.40 and 1 at 3.13 Å, the nearest two 167° apart) and 1 Cl at 2.81 Å [HgS₃Cl, with angles of 80 to 167°; 1 more S at 3.75 Å]. Hg5 has 2 S at 2.37 Å (170° apart) and 2 Cl at 3.18 and 3.22 Å [HgS₂Cl₂, all to one side, with angles of 82 to 170°; 1 more Cl at 3.44 Å]. Hg6 has 3 S (1 at 2.43, 1 at 2.52 and 1 at 2.61 Å) and 2 Cl at 3.18 and 3.26 Å [1 more Cl at 3.48 Å]. Hg7 has 2 S at 2.37 and 2.38 Å (176° apart) and 4 Cl (2 at 3.07, 1 at 3.18 and 1 at 3.23 Å). Hg8 has 3 S (1 at 2.37, 1 at 2.39 and 1 at 3.13 Å, the nearest two 172° apart) and 3 Cl (1 at 2.91, 1 at 3.12 and 1 at 3.18 Å). In has 4 Cl (1 at 2.51, 2 at 2.54 and 1 at 2.56 Å) and 2 S at 2.62 and 2.68 Å [InCl₄S₂ octahedron, angles 82 to 99°]. S1 has 4 Hg (3 at 2.37 to 2.61 and 1 at 3.13 Å). S2 and S6 have 2 Hg at 2.37 to 2.40 Å and 1 In at 2.62 to 2.68 Å. S3 has 4 Hg (3 at 2.36 to 2.52 and 1 at 3.13 Å). S4 has 3 Hg (1 at 2.36, 1 at 2.37 and 1 at 2.76 Å, the nearest two 94° apart). S5 has 3 Hg (1 at 2.39, 1 at 2.40 and 1 at 2.43 Å). Cl1 has 1 In at 2.56 Å and 4 Hg at 3.18 to 3.27 Å. Cl2 has 1 In at 2.54 Å and 3 Hg (2 at 3.18 and 1 at 3.24 Å). Cl3 and Cl4 have 1 In at 2.51 to 2.54 Å and 2 Hg at 3.04 to 3.18 Å. Cl5 has 4 Hg at 2.81 to 3.26 Å. The shortest Hg–Hg distance is 3.45 Å and Hg–In 3.80 Å.", "Formation energy: −0.619 eV per atom, from solid Hg (space group R-3m), fcc In (space group Fm-3m), orthorhombic S₈ (space group Fddd) and Cl₂ molecules.", "Magnetism: no moments survive from a start with parallel spins.", "Band gap (r²SCAN+rVV10): 1.86 eV, indirect, from the zone-boundary point k = (0, 0.5, −0.5) to Γ. The least direct gap is 1.89 eV, at Γ. Here k is in the reciprocal axes of the conventional cell.", "Band gap in r²SCAN+rVV10, with spin–orbit coupling: 1.87 eV, against 1.86 eV without it. With it the least direct gap is 1.90 eV.", "In r²SCAN+rVV10 the coupling lowers the formation energy by 0.003 eV per atom, to −0.622."]}, "run_times": {"this_calculation": ["The learned potential PET-MAD, first guess at the structure, which DFT may not use (38 atoms): 15 s on 4 vCPUs (AMD EPYC).", "r²SCAN+rVV10 single point, 2 runs (38 atoms, 12 k-points): 15 s and 27 s (spin-polarised) on 16 vCPUs.", "r²SCAN+rVV10 relaxation, 2 runs (38 atoms): 37 s (54 k-points, 2 steps) and 43 s (12 k-points, 8 steps) on 16 vCPUs.", "r²SCAN+rVV10 single point with band energies, 2 runs (38 atoms, 12 k-points): 30 s (bands at 29 k-points) and 41 s (bands at 74 k-points) on 16 vCPUs (AMD EPYC).", "r²SCAN+rVV10+SOC single point with band energies (38 atoms, 12 k-points, bands at 13 k-points): 1.7 min on 16 vCPUs (Intel Xeon).", "Together these used 80 vCPU-minutes."]}}